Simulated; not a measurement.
{"formula": "HfCo", "space_group": "Pm-3m", "property": "relaxed structure and ground state", "method": {"name": "B3LYP", "program": "dft", "in_general": "The crystal is relaxed with density functional theory in a plane-wave PAW code, using B3LYP, a hybrid functional that was fitted to molecules, with a fifth of exact exchange, with spin. DFT starts from a learned potential's guess (PET-MAD or PET-OMat) where that lies near the starting structure, and from the starting structure too where the guess goes far. A few collinear magnetic orders are tried wherever a moment survives, and the relaxation keeps the starting symmetry unless such an order lowers it. All this is at 0 K, for perfectly ordered crystals, without zero-point energy, spin–orbit coupling, a Hubbard U or long-range dispersion forces. Here r²SCAN relaxes each crystal first and searches its magnetic orders. B3LYP then relaxes it again on a coarser k-mesh, and its energy is corrected to the usual mesh by the change that r²SCAN shows between the two. In HSE06, where we tested it, that leaves an error of about 2 meV per atom in an insulator, and up to 20 in a metal. Where both functionals give a crystal no moments and a gap of over 0.15 eV, and r²SCAN shows that the coarser mesh displaces its structure, that is corrected in the same way.", "caveats": ["In a magnetic alloy or element, B3LYP has several states of the d orbitals, and one of lower symmetry may lie below this one. In our tests in HSE06 one did in four of eight such metals, by 0.04 to 0.21 eV per atom. Opposed spins can themselves lower the symmetry and reach such a state, so the difference between the two orders may be off by as much.", "The hcp Co that was compared keeps the crystal's symmetry. In our tests in HSE06, a state of its d orbitals with lower symmetry lay up to 0.11 eV per atom below that, though still above fcc Co."]}, "notes": ["In a magnetic alloy or element, B3LYP has several states of the d orbitals, and one of lower symmetry may lie below this one. In our tests in HSE06 one did in four of eight such metals, by 0.04 to 0.21 eV per atom. Opposed spins can themselves lower the symmetry and reach such a state, so the difference between the two orders may be off by as much.", "B3LYP began from r²SCAN's result, and ran on a coarser k-mesh. Its energy is corrected to the usual mesh by the change that r²SCAN shows between the two, which in a metal leaves it uncertain by 5 to 20 meV per atom.", "The hcp Co that was compared keeps the crystal's symmetry. In our tests in HSE06, a state of its d orbitals with lower symmetry lay up to 0.11 eV per atom below that, though still above fcc Co."], "values": {"volume_Å3_per_atom": 16.72, "density_g_per_cm3": 11.79, "formation_energy_eV_per_atom": -0.496, "band_gap_eV": 0.0, "magnetic_order": "ferromagnetic", "net_spin_moment_μB_per_formula_unit": 0.98, "largest_atomic_spin_moment_μB": 1.62}, "structure": {"cell": {"a": 3.222}, "sites": [["Hf", "1a", 0, 0, 0], ["Co", "1b", 0.5, 0.5, 0.5]], "relaxed_in": "B3LYP", "starting_structure": "a measured one from the Crystallography Open Database", "before_relaxation": {"space_group": "Pm-3m", "cell": {"a": 3.164}, "sites": [["Hf", "1a", 0, 0, 0], ["Co", "1b", 0.5, 0.5, 0.5]]}}, "measured": ["Measured at an unlisted temperature: a = 3.164 Å (Journal of the Less-Common Metals 64, 277, 1979; COD 1525530). The relaxed volume is 5.6% larger."], "notes_on_the_results": {"notes": ["Relaxed HfCo: space group Pm-3m, 2 atoms in the primitive cell, 16.72 Å³ per atom, 11.79 g/cm³", "Neighbours: Hf has 8 Co at 2.79 Å and 6 Hf at 3.22 Å. Co has 8 Hf at 2.79 Å and 6 Co at 3.22 Å.", "Formation energy: −0.496 eV per atom, from hcp Hf (space group P6_3/mmc) and ferromagnetic fcc Co (space group Fm-3m; B3LYP puts this form 191 meV per atom lower than hcp Co).", "Magnetism: ferromagnetic, with a net moment of 0.98 μB per formula unit (μ₀M = 0.341 T). The moments within atomic spheres, whose radii are about 0.4 of each atom's shortest bond and so grow with it, are Hf −0.27, Co 1.62 μB. The opposed moments on Hf are too small to count in the order's name, and over 0.5 μB they would make it ferrimagnetic. r²SCAN searched the magnetic orders from seven collinear starts, and its best with opposed spins was then relaxed in B3LYP too. In B3LYP that lies 45 meV per Co above parallel spins, give or take 40 on these k-meshes. In r²SCAN itself, the best order with opposed spins lies 34 meV per Co above parallel spins.", "r²SCAN had relaxed the crystal to 15.91 Å³ per atom.", "Band gap (B3LYP): none, so it is a metal."]}, "run_times": {"this_calculation": ["r²SCAN single point, 14 runs: from 3 s (2 atoms, 250 k-points, spin-polarised) to 88 s (8 atoms, 676 k-points, spin-polarised) on 4 vCPUs, summing to 6.2 min.", "r²SCAN relaxation, 2 runs (2 atoms, spin-polarised): 28 s (6,912 k-points, 4 steps) and 33 s (2,916 k-points, 5 steps) on 4 vCPUs (AMD EPYC).", "r²SCAN relaxation, 2 runs (spin-polarised, 7 steps): 61 s (8 atoms, 288 k-points) and 99 s (4 atoms, 3,150 k-points) on 16 vCPUs (AMD EPYC).", "B3LYP single point, 4 runs (2 atoms, 12×12×12 k-mesh, spin-polarised): 98 s to 3.1 min each on 16 vCPUs, summing to 9.4 min.", "B3LYP single point, 2 runs (8 atoms, 432 k-points, spin-polarised): 9.8 to 13 min each on 32 vCPUs.", "B3LYP relaxation (2 atoms, 12×12×12 k-mesh, spin-polarised, 5 steps): 8.4 min on 16 vCPUs (AMD EPYC).", "B3LYP relaxation (8 atoms, 432 k-points, spin-polarised, 8 steps): 62 min on 32 vCPUs (Intel Xeon).", "Together these used 51 vCPU-hours."]}}